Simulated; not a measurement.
{"formula": "LaTi2Al20", "space_group": "Fd-3m", "property": "sound speeds, the Debye temperature, and rough estimates of the thermal conductivity", "method": {"name": "Christoffel's equation for sound, starting from the crystal as relaxed in MS2", "program": "VASP 6.6.1", "run_in": "MS2", "by_quantity": ["Debye temperature, longitudinal speed of sound, transverse speed of sound: MS2, from the elastic constants"], "in_general": "The elastic constants, from strained cells in the ground state's own method, give the speeds and the Debye temperature. Cahill's model gives the conductivity of a glass, and Slack's formula a rough one for the crystal, with no scattering calculated and the anharmonicity guessed from Poisson's ratio. In our test on 51 measured crystals, with r²SCAN's elastic constants, Slack's was typically off by a factor of 2.6, either way. The ground state's own program gives the stresses. Our own scripts fit the elastic constants to them, and apply the published formulas."}, "values": {"longitudinal_sound_speed_of_a_polycrystal_in_km/s": 7.38, "shear_sound_speed_of_a_polycrystal_in_km/s": 4.46, "Debye_mean_of_the_sound_speeds_in_km/s": 4.92, "highest_sound_speed_in_any_direction_in_km/s": 7.54, "lowest_sound_speed_in_any_direction_in_km/s": 4.17, "acoustic_impedance_of_a_polycrystal_in_MRayl": 24.1, "Debye_temperature_from_the_elastic_constants_in_K": 569, "least_lattice_thermal_conductivity_at_300_K_by_Cahill's_model_in_W/(m_K)": 1.12, "lattice_thermal_conductivity_at_300_K_by_Slack's_formula_in_W/(m_K)": null}, "structure": {"origin_choice": 2, "cell": {"a": 14.646}, "sites": [["La", "8a", 0.125, 0.125, 0.125], ["Ti", "16d", 0.5, 0.5, 0.5], ["Al", "16c", 0, 0, 0], ["Al", "48f", 0.4874, 0.125, 0.125], ["Al", "96g", 0.0593, 0.0593, 0.3254]], "relaxed_in": "MS2", "starting_structure": "a measured one from the Crystallography Open Database"}, "notes_on_the_results": {"notes": ["Sound, from the elastic constants by VASP's MS2: in a polycrystal 7.38 km/s lengthwise and 4.46 in shear, from a bulk modulus of 91.4 GPa, a shear modulus of 65.1 GPa and a density of 3.27 g/cm³. Its acoustic impedance is 24.1 MRayl.", "The three waves' speeds in km/s are 7.15, 4.66 and 4.66 along a. Over all directions they range from 4.17 to 7.54.", "Debye temperature: 569 K, from a mean speed of 4.92 km/s, which is over the single crystal's directions and weights the slowest waves most.", "Cahill's model gives 1.12 W/(m K) at 300 K for the conductivity that its lattice would have as a glass, which is roughly the least that it could have.", "In MS2 it is a metal, whose electrons carry and scatter heat, so Slack's estimate is left out."]}, "run_times": {"this_calculation": ["The learned potential PET-OMat, finite-difference Hessian to precondition DFT's relaxation, 2 runs (46 atoms): 12 s each on 4 vCPUs (Intel Xeon).", "VASP, MS2 relaxation in a fixed cell for the elastic constants, 2 runs (46 atoms, 6×6×6 k-mesh): 64 min (3 steps) and 1.7 h (5 steps) on 32 vCPUs (AMD EPYC).", "Together these used 88 vCPU-hours."]}}